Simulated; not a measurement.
{"formula": "CeS2Cl5", "space_group": "P1", "property": "refractive index and optical absorption", "method": {"name": "r²SCAN+rVV10 by independent particles, moved to HSE06's gap, without excitons, local fields, phonons or spin–orbit coupling", "program": "dft", "known_error": "We have no test on magnets, and in our tests on 54 other crystals with direct gaps over 1.2 eV, it missed the refractive index measured below the gap by 3% on average."}, "notes": ["Spin–orbit coupling, which is left out, splits a partly filled f shell, and may change the gap and this spectrum markedly.", "The onsets share the error of HSE06's gap. We have no test on such magnets, and in our tests on 44 magnetic insulators of 3d metals HSE06 missed the measured gap by 0.7 eV on average.", "Coordinates of k are in the reciprocal axes of the conventional cell.", "The remaining notes are on the crystal's structure and ground state.", "r²SCAN leaves the 4f electron of trivalent Ce at the Fermi level, which can make an insulator a metal. A partly filled 4f shell has several states in r²SCAN, and a calculation can end in one that is up to 0.1 eV per atom above the lowest.", "Beside the open 4f shell of trivalent Ce, Eu or Yb, the gap in r²SCAN+rVV10 usually opens at the 4f levels, and was 4 to 8 times too narrow in our tests on five oxides.", "r²SCAN+rVV10 can choose the wrong magnetic order, or give one to a crystal that really has none."], "caution": "Some of these results are doubtful; see the notes after them.", "structure": {"cell": {"a": 4.316, "b": 5.395, "c": 10.019, "alpha": 75.06, "beta": 83.56, "gamma": 90.96}, "sites": [["Ce", "1a", 0, 0, 0], ["S", "1a", 0.1006, 0.3872, 0.4142], ["S", "1a", 0.3434, 0.3977, 0.5612], ["Cl", "1a", 0.0611, 0.483, 0.7344], ["Cl", "1a", -0.1119, 0.0197, 0.4538], ["Cl", "1a", 0.4479, -0.0804, 0.1849], ["Cl", "1a", 0.5425, 0.9447, 0.8335], ["Cl", "1a", 0.9635, 0.4645, 0.0731]], "relaxed_in": "r²SCAN+rVV10", "starting_structure": "a calculated one from the Alexandria database"}, "values": {"refractive_index_at_long_wavelengths": 1.84, "electronic_permittivity": 3.37, "refractive_index_at_589_nm": 1.87, "refractive_index_at_589_nm_by_polarisation": {"at 42° from b": 1.76, "at 41° from a": 1.82, "at 28° from c": 2.03}, "birefringence_at_long_wavelengths": 0.246, "birefringence_at_589_nm": 0.278, "abbe_number": 30, "onset_of_direct_absorption_at_1_per_μm_eV": 3.53, "onset_above_band_gap_eV": 0.35, "onset_of_direct_absorption_at_10_per_μm_eV": 5.05, "direct_absorption_at_589_nm_per_μm": 0, "efficiency_of_an_ideal_solar_cell_0.5_μm_thick_by_direct_absorption_percent": 1.3}, "ground_state": {"method": "r²SCAN+rVV10", "program": "dft", "energy_above_hull_meV_per_atom": 70, "magnetic_order": "ferromagnetic", "kind_of_order_is_decided_in_this_method": false}, "notes_on_the_results": {"notes": ["Every transition is moved up by 2.37 eV, which makes the least direct gap 3.20 eV, as in HSE06. That is also its band gap, to within 0.02 eV.", "The transition across r²SCAN+rVV10's least direct gap, at a point near k = (−0.02, 0.17, 0.01), is forbidden or nearly so: its Kane energy 2|p|²/m is under 0.01 eV. The first transition at that point whose mean Kane energy is 1 eV or more lies 2.36 eV higher.", "Direct absorption that is under 1 per μm, but can still matter in a thick piece, begins at the least direct gap of 3.20 eV.", "Some polarisation reaches 1 per μm at 3.21 eV, but from 3.69 to 4.99 eV none does, and only at 5.07 eV do they all. The first polarisation lies at 34° from b and the last at 24° from a, 62° apart. In between, the strongest absorption falls back to 0.00 per μm, at 4.61 eV.", "Up to 10 eV, the mean ε₂, smoothed by 0.1 eV, has peaks of 1.3 at 5.2 eV, 3.3 at 5.9 eV, 2.3 at 6.5 eV and 3.2 at 9.0 eV.", "Sunlight (AM1.5G) offers 1.1 mA/cm² above the band gap of 3.18 eV, of which a film 500 nm thick on a mirror, with no reflection at its front, absorbs 0.5. With only the radiative loss of a perfect absorber with that gap, a film's efficiency would be 1.3%. That is as uncertain as the absorption near the edge.", "The shift exceeds the gap that it corrects, so the strength of the absorption near the edge is uncertain. Where that absorption is strong, the index is uncertain too, even at long wavelengths. In a magnet one shift for all transitions is crude, and those within an ion's own shell, which colour many such crystals, are missing. Local fields would lower the index and the absorption most for light polarised perpendicular to its layers. In our tests on four layered semiconductors, that index less the one within the layers was 0.2 to 0.6 too high, so a large birefringence may be half the real one, and a small one many times too small or of the wrong sign. r²SCAN+rVV10 misplaces the f levels of Ce, so the transitions from or to them are unreliable.", "A weaker band lies below the main absorption, and the onset at 1 per μm may be either's.", "The remaining notes are on the crystal's structure and ground state.", "The crystal's relaxation moved far from the starting structure.", "The magnetic order is undecided, since the lowest states are too close to rank with confidence."]}, "run_times": {"this_property": ["HSE06 single point with band energies (8 atoms, 32 k-points, bands at 6 k-points, spin-polarised): 12 min on 16 vCPUs (Intel Xeon).", "r²SCAN+rVV10 single point with independent-particle optics, 2 runs (8 atoms, 210 k-points, spin-polarised): 4.0 min (1 k-point for the optics, 25 empty bands) and 15 min (53 empty bands, k·p interpolation between the k-points) on 16 vCPUs (Intel Xeon).", "Together these used 8.4 vCPU-hours."]}}